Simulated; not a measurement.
{"film": "amorphous La₂Si₂O₇", "guest": "Rh", "method": "Plane-wave PAW DFT in our DFT code, at Γ, in fixed periodic cells with one added atom of the guest. Many starts were proposed by a learned potential, and r²SCAN found every structure here, with a cutoff of 330 eV, coarse grids and a held total spin. Energies are single points at those structures, with a free spin and the program's search for lower electronic states, in r²SCAN, r²SCAN+rVV10 and PBEsol at 570 eV, and in HSE06 and DD-PBE0 at 510 eV. (The cutoffs are smooth, and the program's warnings quote their upper ends, 10% higher.) Another method may prefer another site, spin or path than r²SCAN's. DD-PBE0 is PBE0 with 1/ε∞ of exact exchange, here 0.31. A full shell with a wide gap was tested for a magnetic state only in r²SCAN. There is no spin–orbit coupling, and no thermal or zero-point term. A cell's highest filled and lowest empty Kohn–Sham levels are given where they lie at the guest, shifted for its images, which can put them outside the gap.", "cells": "The film is modelled by 6 periodic cells, with no surface, which were chosen from 8 for a low energy, a wide gap and few dangling bonds. First the learned potential PET-MAD-S 1.6 quenched them from the melt at a median rate of about 70 K/ps, with springs to keep hot anions from pairing. r²SCAN, in an earlier build of our DFT code, then aged each by keeping whichever of over 100 local disturbances lowered it, and r²SCAN+rVV10 relaxed it to zero stress. This record uses 2 of them.", "check_against_measurements": "We found no measured energy of solution or charge level to check these against. Ten ions' bonds in silica, two silicate glasses and As₂Se₃ were a mean of 3.7% from those in X-ray absorption, and mostly too long, which missed our mark of 3%. The measured ions have compensating charges nearby, which these lack, and six are in a glass of another composition.", "known_errors": "Cells scatter by a median 0.14 eV, and in 10 trials another seed's first search moved the stablest energy by a mean of 0.15 eV (each about 6% of a typical one), and at worst by 0.65 eV. In cells four times as large, 9 energies at charge +1 moved by a mean of 0.02 eV (about 1%), 16 at +2 by 0.10 eV (2%), and 10 at higher charges by 0.25 eV (5%), and at worst by 0.53 eV. About a tenth of charged sites have a potential that is centred away from the guest, and can be further off. VASP's r²SCAN, at the same structures, differed from 21 energies of solution by a mean of 0.04 eV (1.5%). A search twice as hard found a site over 0.1 eV lower for 16 of 81 charges, and ended that much higher for 3. Real films have rarer and deeper sites, and other defects, than a few small cells do, and their density may differ.", "film_alone": {"atoms_in_a_cell": {"La": 20, "O": 70, "Si": 20}, "density_g_per_cm3": 4.71, "r²SCAN_permittivity_at_Γ_as_a_median_of_three_cells": {"static": 13.55, "optical": 3.24}, "gap_at_Γ_eV": {"r²SCAN": 4.78, "r²SCAN+rVV10": 4.72, "PBEsol": 4.19, "HSE06": 6.01, "DD-PBE0": 7.32}}, "definitions": "An energy of solution is that of moving one atom from its own crystal (fcc Rh, relaxed in each semilocal method on a dense mesh), or from the vacuum, to the lowest site found in a cell. Any electrons go to or from the middle of that method's gap. A real contact sets another Fermi level, and each eV higher adds the charge × 1 eV, so a negative energy needn't mean that the metal dissolves. A charge is the whole cell's, and needn't be the guest's oxidation state. Its images are corrected by Kumagai and Oba's scheme. Charges from −1 to +3 were tried. A learned potential relaxed over 100 starts in a cell, in its voids and its bonds, and at each charge r²SCAN relaxed the lowest few and some others. In cell 1 r²SCAN also started from low sites found there for W, Mg and Mo. In cell 2 r²SCAN also started from low sites found there for Mn, Au and Ga. The guest replaces no atom, so a slow reaction with the film could end lower. A charge has values only if r²SCAN leaves no loose electron, hole or spin in the film in at least half of the cells, though the film's own bonds may take up or give a pair of electrons. A level under 0 or over the gap lies in a band. Two of the film's atoms count as bonded up to 0.33 Å over their covalent radii's sum, unless both are Si, Ge, B or P and they share two or more N, O or C neighbours. A bond is listed as broken or made only if their distance also changes by over 0.5 Å, and a metal's contacts with metals, Si or Ge aren't listed.", "stablest_charge_at_mid-gap": {"r²SCAN": "+2", "r²SCAN+rVV10": "+2", "PBEsol": "+1", "HSE06": "+2", "DD-PBE0": "+2"}, "its_mean_energy_of_solution_eV": {"from_its_crystal": {"r²SCAN": 1.71, "r²SCAN+rVV10": 1.57, "PBEsol": 2.11}, "from_the_free_atom": {"r²SCAN": -3.69, "r²SCAN+rVV10": -4.22, "PBEsol": -4.56, "HSE06": -3.17, "DD-PBE0": -3.26}}, "references'_moments_μB": {"the_free_atom": 3.0}, "mean_charge_levels_over_the_valence_edge_eV": {"r²SCAN": {"+3/+2": 1.53, "+2/+1": 2.4, "+1/0": 3.0, "0/−1": 3.14}, "r²SCAN+rVV10": {"+3/+2": 1.52, "+2/+1": 2.39, "+1/0": 3.02, "0/−1": 3.13}, "PBEsol": {"+3/+2": 1.24, "+2/+1": 2.09, "+1/0": 2.57, "0/−1": 2.61}, "HSE06": {"+3/+2": 2.13, "+2/+1": 3.19, "+1/0": 3.71, "0/−1": 4.05}, "DD-PBE0": {"+3/+2": 2.84, "+2/+1": 3.95, "+1/0": 4.48, "0/−1": 4.91}}, "methods_agree_on": {"the_stablest_charge": false, "the_sign_from_its_crystal": true, "the_sign_from_the_free_atom": true}, "by_charge": {"−1": {"mean_from_its_crystal_eV": {"r²SCAN": 3.09, "r²SCAN+rVV10": 3.03, "PBEsol": 3.1}, "mean_from_the_free_atom_eV": {"r²SCAN": -2.31, "r²SCAN+rVV10": -2.76, "PBEsol": -3.58, "HSE06": -1.23, "DD-PBE0": -0.9}, "r²SCAN_lowest_sites": {"cell 1": {"charge_correction_in_that_eV": 0.19, "film's_bonds_changed": {"broken": {"La–O": 2}, "made": {"La–O": 2}}, "neighbours_Å": "O 2.03, O 2.08, La 2.41", "guest's_Bader_charge_e": -0.25, "cell's_moment_μB": 0, "highest_filled_level": {"over_the_film's_valence_edge_eV": 2.84, "share_on_the_guest": 0.71}}, "cell 2": {"from_its_crystal_eV": 3.13, "charge_correction_in_that_eV": 0.14, "film's_bonds_changed": {"broken": {"La–O": 2}, "made": {"La–O": 3}}, "neighbours_Å": "O 2.06, O 2.14, La 3.38", "guest's_Bader_charge_e": -0.44, "cell's_moment_μB": 0, "highest_filled_level": {"over_the_film's_valence_edge_eV": 2.79, "share_on_the_guest": 0.77}}}}, "0": {"mean_from_its_crystal_eV": {"r²SCAN+rVV10": 2.26, "PBEsol": 2.59}, "mean_from_the_free_atom_eV": {"r²SCAN+rVV10": -3.53, "PBEsol": -4.09, "HSE06": -2.28, "DD-PBE0": -2.15}, "r²SCAN_lowest_sites": {"cell 1": {"film's_bonds_changed": {"broken": {"La–O": 2}, "made": {"La–O": 2}}, "guest's_Bader_charge_e": 0.17, "cell's_moment_μB": 1.0, "guest's_Hirshfeld_moment_μB": 0.82, "highest_filled_level": {"over_the_film's_valence_edge_eV": 2.04, "share_on_the_guest": 0.7}, "lowest_empty_level": {"over_the_film's_valence_edge_eV": 3.72, "share_on_the_guest": 0.67}, "atoms_within_3.6_Å_of_the_guest_xyz": "O -1.15 0.71 1.51; O 0.26 -1.23 -1.67; O 2.07 -1.05 0.43; La 0.79 2.21 -1.14; La 0.65 1.92 2.46; La 0.89 -3.10 -0.24; O -0.74 -2.98 1.36; La -2.23 -1.38 2.14; O -3.24 0.20 -1.10; O 2.89 1.08 -1.56; Si 0.64 -1.22 -3.20; O -0.83 3.34 0.63; Si 3.01 -0.87 1.70; La -2.93 1.94 0.68"}, "cell 2": {"from_its_crystal_eV": 2.31, "film's_bonds_changed": "none", "neighbours_Å": "O 2.00, O 2.21, O 2.31", "guest's_Bader_charge_e": 0.02, "cell's_moment_μB": 1.0, "guest's_Hirshfeld_moment_μB": 0.83, "highest_filled_level": {"over_the_film's_valence_edge_eV": 2.2, "share_on_the_guest": 0.75}, "lowest_empty_level": {"over_the_film's_valence_edge_eV": 3.76, "share_on_the_guest": 0.67}}}}, "+1": {"mean_from_its_crystal_eV": {"r²SCAN": 1.73, "r²SCAN+rVV10": 1.6, "PBEsol": 2.11}, "mean_from_the_free_atom_eV": {"r²SCAN": -3.68, "r²SCAN+rVV10": -4.19, "PBEsol": -4.56, "HSE06": -2.99, "DD-PBE0": -2.97}, "r²SCAN_lowest_sites": {"cell 1": {"from_its_crystal_eV": 1.43, "charge_correction_in_that_eV": 0.06, "film's_bonds_changed": {"broken": {"La–O": 42, "Si–O": 2}, "made": {"La–O": 39, "Si–O": 2}}, "neighbours_Å": "O 2.06, O 2.09, O 2.11, O 2.12", "guest's_Bader_charge_e": 0.55, "cell's_moment_μB": 0, "highest_filled_level": {"over_the_film's_valence_edge_eV": 2.49, "share_on_the_guest": 0.75}, "atoms_within_3.6_Å_of_the_guest_xyz": "O 0.19 0.80 -1.89; O 1.88 -0.85 -0.34; O -0.15 -1.16 1.76; O -1.92 0.69 0.58; O -0.91 -2.56 -1.43; Si 3.16 0.14 -0.05; Si -3.33 -0.02 0.29; Si -0.15 -0.56 3.31; La -1.16 2.57 1.83; O 2.87 1.76 -0.14; La -0.56 -0.91 -3.28; La 1.99 -2.30 1.83; O -0.63 0.96 3.41"}, "cell 2": {"charge_correction_in_that_eV": 0.06, "film's_bonds_changed": {"broken": {"La–O": 5}, "made": {"La–O": 6}}, "neighbours_Å": "O 2.06, O 2.08, O 2.11, O 2.25", "guest's_Bader_charge_e": 0.5, "cell's_moment_μB": 0, "highest_filled_level": {"over_the_film's_valence_edge_eV": 1.55, "share_on_the_guest": 0.78}, "lowest_empty_level": {"over_the_film's_valence_edge_eV": 3.66, "share_on_the_guest": 0.6}}}}, "+2": {"mean_from_its_crystal_eV": {"r²SCAN": 1.71, "r²SCAN+rVV10": 1.57, "PBEsol": 2.12}, "mean_from_the_free_atom_eV": {"r²SCAN": -3.69, "r²SCAN+rVV10": -4.22, "PBEsol": -4.55, "HSE06": -3.17, "DD-PBE0": -3.26}, "r²SCAN_lowest_sites": {"cell 1": {"from_its_crystal_eV": 1.37, "charge_correction_in_that_eV": 0.35, "film's_bonds_changed": {"broken": {"La–O": 42, "Si–O": 2}, "made": {"La–O": 39, "Si–O": 2}}, "neighbours_Å": "O 1.91, O 2.05, O 2.06, O 2.10", "guest's_Bader_charge_e": 0.92, "cell's_moment_μB": 1.0, "guest's_Hirshfeld_moment_μB": 0.72, "highest_filled_level": {"over_the_film's_valence_edge_eV": 1.84, "share_on_the_guest": 0.69}, "lowest_empty_level": {"over_the_film's_valence_edge_eV": 2.57, "share_on_the_guest": 0.65}, "atoms_within_3.6_Å_of_the_guest_xyz": "O 0.15 0.76 -1.74; O -1.83 0.71 0.60; O 1.87 -0.84 -0.19; O -0.05 -1.12 1.78; O -0.85 -2.57 -1.39; Si 3.18 0.15 0.05; Si -3.25 -0.04 0.37; O 2.82 1.76 0.03; Si -0.06 -0.54 3.34; La -1.14 2.64 1.94; La -0.59 -1.01 -3.36"}, "cell 2": {"from_its_crystal_eV": 2.06, "charge_correction_in_that_eV": 0.21, "film's_bonds_changed": {"broken": {"La–O": 7, "Si–O": 1}, "made": {"La–O": 5, "Si–O": 1}}, "guest's_Bader_charge_e": 1.03, "cell's_moment_μB": 1.0, "guest's_Hirshfeld_moment_μB": 0.77, "highest_filled_level": {"over_the_film's_valence_edge_eV": 1.2, "share_on_the_guest": 0.65}, "lowest_empty_level": {"over_the_film's_valence_edge_eV": 2.57, "share_on_the_guest": 0.69}, "atoms_within_3.6_Å_of_the_guest_xyz": "O 0.14 -1.95 0.48; O -0.29 -0.25 -1.99; O 0.72 0.42 1.85; O -0.39 2.08 -0.54; O -2.14 0.20 0.81; La -2.38 0.84 -1.54; La 1.91 1.70 -1.51; O 2.93 0.95 0.55; Si 2.20 1.04 1.99; Si 0.93 -2.68 1.72; La -1.29 0.89 2.96; Si -3.00 -1.13 1.29; Si -1.33 3.27 0.19"}}}, "+3": {"mean_from_its_crystal_eV": {"r²SCAN": 2.58, "r²SCAN+rVV10": 2.41, "PBEsol": 2.98}, "mean_from_the_free_atom_eV": {"r²SCAN": -2.83, "r²SCAN+rVV10": -3.38, "PBEsol": -3.7, "HSE06": -2.3, "DD-PBE0": -2.43}, "r²SCAN_lowest_sites": {"cell 1": {"charge_correction_in_that_eV": 0.85, "film's_bonds_changed": {"broken": {"La–O": 42, "Si–O": 2}, "made": {"La–O": 41, "Si–O": 2}}, "guest's_Bader_charge_e": 1.26, "cell's_moment_μB": 2.0, "guest's_Hirshfeld_moment_μB": 1.28, "highest_filled_level": {"over_the_film's_valence_edge_eV": 0.2, "share_on_the_guest": 0.71}, "lowest_empty_level": {"over_the_film's_valence_edge_eV": 1.68, "share_on_the_guest": 0.64}, "atoms_within_3.6_Å_of_the_guest_xyz": "O 0.09 0.77 -1.61; O -0.03 -1.06 1.72; O -1.79 0.76 0.61; O 1.88 -0.80 -0.20; O -0.79 -2.49 -1.44; Si 3.19 0.20 0.03; Si -3.20 -0.01 0.38; O 2.77 1.79 0.04; Si -0.04 -0.49 3.30; La -1.14 2.74 1.96; O -3.13 -1.64 0.47; O -0.52 1.03 3.39"}, "cell 2": {"from_its_crystal_eV": 3.14, "charge_correction_in_that_eV": 0.64, "film's_bonds_changed": {"broken": {"La–O": 8, "Si–O": 1}, "made": {"La–O": 6, "Si–O": 1}}, "neighbours_Å": "O 1.91, O 1.96, O 1.99, O 2.18, O 2.25", "guest's_Bader_charge_e": 1.34, "cell's_moment_μB": 2.0, "guest's_Hirshfeld_moment_μB": 1.36, "highest_filled_level": {"over_the_film's_valence_edge_eV": 0.21, "share_on_the_guest": 0.53}, "lowest_empty_level": {"over_the_film's_valence_edge_eV": 1.21, "share_on_the_guest": 0.6}, "atoms_within_3.6_Å_of_the_guest_xyz": "O -0.31 -0.20 -1.87; O 0.12 -1.88 0.52; O 0.68 0.56 1.78; O -0.36 2.09 -0.50; O -2.08 0.22 0.83; La -2.50 0.95 -1.50; La 2.07 1.86 -1.48; O 2.94 1.02 0.58; Si 2.20 1.11 2.01; Si 0.93 -2.64 1.75; Si -2.98 -1.09 1.31; La -1.33 0.95 3.03; Si -1.30 3.29 0.22"}}}}, "doubts": ["Some of these results are doubtful; see the notes after them."], "notes_on_the_results": {"doubts": ["At charge +1 in cell 2, the film ends 0.11 eV lower in r²SCAN once the guest is taken out again, and that gain isn't counted."]}, "run_times": ["the guest's starting places, by geometry alone, 2 runs: 16 to 19 s each on 4 vCPUs (Intel Xeon).", "relaxations with a learned potential, and not DFT, 20 runs (111 atoms): 6 to 31 s each on one shared H100.", "relaxations at each charge, in r²SCAN at the searches' cutoff, in our DFT code, 2 runs (111 atoms): 267 to 295 s each on one H100.", "relaxations at each charge, in r²SCAN at the searches' cutoff, in our DFT code, 12 runs (111 atoms): 782 to 4,468 s each on 4 vCPUs (AMD EPYC 9755, Intel Xeon).", "relaxations of the film with the guest taken out, in r²SCAN at the searches' cutoff, in our DFT code, 7 runs (110 atoms): 299 to 1,477 s each on 4 vCPUs (AMD EPYC 9755).", "single points in r²SCAN, with the search for lower states, in our DFT code, 7 runs (110 atoms): 87 to 314 s each on 8 vCPUs (AMD EPYC 9755).", "single points in r²SCAN, then r²SCAN+rVV10, then PBEsol, with the search for lower states, in our DFT code, 12 runs (110 to 111 atoms): 94 to 959 s each on 8 vCPUs (AMD EPYC, AMD EPYC 9755, Intel Xeon).", "single points in HSE06, then DD-PBE0, with the search for lower states, in our DFT code, 2 runs (110 atoms): 14 to 22 s each on one H200.", "single points in HSE06, then DD-PBE0, with the search for lower states, in our DFT code, 10 runs (111 atoms): 32 to 78 s each on one H100.", "the free atom in r²SCAN, in our DFT code (1 atoms): 34 s on 8 vCPUs (AMD EPYC).", "the free atom in r²SCAN+rVV10, in our DFT code (1 atoms): 91 s on 8 vCPUs (Intel Xeon).", "the free atom in PBEsol, in our DFT code (1 atoms): 21 s on 8 vCPUs (AMD EPYC).", "the free atom in HSE06, in our DFT code (1 atoms): 59 s on 8 vCPUs (Intel Xeon).", "the free atom in DD-PBE0, in our DFT code (1 atoms): 135 s on 8 vCPUs (Intel Xeon).", "the guest's own crystal, relaxed in r²SCAN, in our DFT code (1 atoms): 12 s on 8 vCPUs (AMD EPYC).", "the guest's own crystal, relaxed in r²SCAN+rVV10, in our DFT code (1 atoms): 25 s on 8 vCPUs (Intel Xeon).", "the guest's own crystal, relaxed in PBEsol, in our DFT code (1 atoms): 13 s on 8 vCPUs (AMD EPYC)."]}